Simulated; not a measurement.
{"formula": "CsGaUO2(PO4)2", "space_group": "P-1", "property": "electric field gradients and quadrupole couplings", "method": {"name": "r²SCAN", "program": "dft", "known_error": "In our tests on 74 crystals, 83 quadrupole couplings of various elements lay typically 10% from the measured ones, and within 25% four times in five, though small ones can be far off."}, "notes": ["The gradients are for atoms at rest. Vzz is the tensor's principal value of largest size. A coupling is the size of eQVzz/h, for the isotope's tabulated quadrupole moment Q (Stone, IAEA, INDC(NDS)-0833, 2021). A site's number counts its element's sites in the structure's order. The gradients are calculated with harder PAW data than usual, which can change the gradients at elements other than U by about a tenth.", "Spin–orbit coupling is left out, which can move the gradients at and beside U. In our tests it moved some heavy elements' by next to nothing, and Bi's in Bi₂Se₃ by over half.", "The remaining notes are on the crystal's structure and ground state.", "Where empty 5f levels set the gap, that in r²SCAN can be far narrower than a hybrid functional's, and we haven't tested it against measurement.", "With spin–orbit coupling a gap in r²SCAN is usually too narrow, so it needn't be nearer the real one than the gap without."], "structure": {"cell": {"a": 7.834, "b": 8.564, "c": 9.016, "alpha": 66.18, "beta": 70.22, "gamma": 83.58}, "sites": [["Cs", "2i", 0.1642, 0.1931, 0.4884], ["Ga", "2i", 0.2544, 0.9209, 0.012], ["U", "2i", 0.2848, 0.579, 0.6653], ["P", "2i", 0.027, 0.2356, 0.0566], ["P", "2i", 0.4578, 0.8266, 0.2833], ["O", "2i", 0.055, 0.7301, 0.7803], ["O", "2i", 0.0953, 0.0497, 0.1139], ["O", "2i", 0.1195, 0.7532, 0.027], ["O", "2i", 0.1319, 0.509, 0.5942], ["O", "2i", 0.1818, 0.3615, 0.9279], ["O", "2i", 0.2981, 0.8562, 0.4217], ["O", "2i", 0.3863, 0.0398, 0.7878], ["O", "2i", 0.41, 0.824, 0.1325], ["O", "2i", 0.4443, 0.6538, 0.7253], ["O", "2i", 0.4752, 0.3507, 0.6231]], "relaxed_in": "r²SCAN", "starting_structure": "a measured one from the Crystallography Open Database"}, "values": {"sites": {"Cs": {"Vzz_1e21_V_per_m2": -3.38, "asymmetry": 0.7, "isotope": "133Cs", "quadrupole_coupling_size_MHz": 0.281, "highest_NQR_line_MHz": 0.057}, "Ga": {"Vzz_1e21_V_per_m2": -2.2, "asymmetry": 0.6, "isotope": "69Ga", "quadrupole_coupling_size_MHz": 9.09, "highest_NQR_line_MHz": 4.81}, "U": {"Vzz_1e21_V_per_m2": 96.0, "asymmetry": 0.06, "Vzz_axis": "towards a neighbouring O"}, "P1": {"Vzz_1e21_V_per_m2": 2.36, "asymmetry": 0.78}, "P2": {"Vzz_1e21_V_per_m2": -2.09, "asymmetry": 0.43}, "O1": {"Vzz_1e21_V_per_m2": 8.66, "asymmetry": 0.23, "isotope": "17O", "quadrupole_coupling_size_MHz": 5.36, "highest_NQR_line_MHz": 1.59}, "O2": {"Vzz_1e21_V_per_m2": 11.0, "asymmetry": 0.36, "isotope": "17O", "quadrupole_coupling_size_MHz": 6.78, "highest_NQR_line_MHz": 1.98}, "O3": {"Vzz_1e21_V_per_m2": 11.0, "asymmetry": 0.4, "isotope": "17O", "quadrupole_coupling_size_MHz": 6.81, "highest_NQR_line_MHz": 1.98}, "O4": {"Vzz_1e21_V_per_m2": 0.55, "asymmetry": 0.38, "isotope": "17O", "quadrupole_coupling_size_MHz": 0.339, "highest_NQR_line_MHz": 0.099}, "O5": {"Vzz_1e21_V_per_m2": 8.77, "asymmetry": 0.23, "isotope": "17O", "quadrupole_coupling_size_MHz": 5.43, "highest_NQR_line_MHz": 1.61}, "O6": {"Vzz_1e21_V_per_m2": 7.37, "asymmetry": 0.44, "isotope": "17O", "quadrupole_coupling_size_MHz": 4.56, "highest_NQR_line_MHz": 1.32}, "O7": {"Vzz_1e21_V_per_m2": 10.4, "asymmetry": 0.38, "isotope": "17O", "quadrupole_coupling_size_MHz": 6.44, "highest_NQR_line_MHz": 1.88}, "O8": {"Vzz_1e21_V_per_m2": 11.4, "asymmetry": 0.31, "isotope": "17O", "quadrupole_coupling_size_MHz": 7.03, "highest_NQR_line_MHz": 2.07}, "O9": {"Vzz_1e21_V_per_m2": 0.79, "asymmetry": 0.19, "isotope": "17O", "quadrupole_coupling_size_MHz": 0.49, "highest_NQR_line_MHz": 0.146}, "O10": {"Vzz_1e21_V_per_m2": 7.94, "asymmetry": 0.48, "isotope": "17O", "quadrupole_coupling_size_MHz": 4.91, "highest_NQR_line_MHz": 1.41}}}, "ground_state": {"method": "r²SCAN", "program": "dft", "energy_above_hull_meV_per_atom": 0, "magnetic_order": "none"}, "run_times": {"this_property": ["r²SCAN single point with electric field gradients (30 atoms, 80 k-points, 800 eV cutoff): 1.7 min on 16 vCPUs (AMD EPYC)."]}}